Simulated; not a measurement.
{"formula": "TiS2", "space_group": "P6_3/mmc", "property": "quasiparticle band gap", "method": {"name": "G₀W₀ from HSE06, without phonons or spin–orbit coupling", "program": "dft", "known_error": "In our tests on six crystals whose gaps in r²SCAN are too narrow to start from, G₀W₀ from HSE06 without spin–orbit coupling was 0.1 to 0.5 eV wider than the measured gap."}, "notes": ["The DFT code gives the quasiparticle levels, and our own scripts extrapolate them in plane waves and k-points and interpolate them onto a denser mesh of k-points."], "structure": {"cell": {"a": 3.411, "c": 12.595}, "sites": [["Ti", "2a", 0, 0, 0], ["S", "4f", "1/3", "2/3", 0.1115]], "relaxed_in": "r²SCAN+rVV10", "starting_structure": "a calculated one from the Alexandria database"}, "values": {"band_gap_eV": 0.82, "gap_type": "indirect", "valence_top_at": "Γ", "conduction_bottom_at": "M", "least_direct_gap_eV": 1.33, "least_direct_gap_at": "Γ", "numerical_error_eV": 0.06, "quasiparticle_weight_at_valence_top": 0.75, "quasiparticle_weight_at_conduction_bottom": 0.72, "gap_between_the_same_states_in_HSE06_eV": 0.59, "gap_between_the_same_states_with_bare_exchange_eV": 7.2}, "measured": ["Measured on TiS2 (CdI2 type, P-3m1): band gap 0.3 eV (single crystal).", "Measured on TiS2 (1T, P-3m1): band gap 0.17 eV.", "Measured on TiS2 (P-3m1): band gap 0.3 eV (give or take 0.1, an indirect gap, at an unstated temperature, by angle-resolved photoemission, on a nearly stoichiometric sample)."], "ground_state": {"method": "r²SCAN+rVV10", "program": "dft", "energy_above_hull_meV_per_atom": 27, "band_gap_eV": 0.11, "magnetic_order": "none"}, "notes_on_the_results": {"notes": ["On 128 k-points, with the screening and the empty bands cut off at 100 eV, G₀W₀'s gap is an unconverged 0.80 eV. Extrapolating the mesh, from 72 and 128 points, changes that by +0.04 eV. Extrapolating the basis, by runs with harder PAW files and cutoffs of up to 260 eV on a coarser mesh, and by a remainder that is fitted to higher cutoffs in small cells, changes it by −0.01 eV. The numerical error is about ±0.06 eV, mostly from the basis.", "The remaining notes are on the crystal's structure and ground state.", "The crystal lies 27 meV per atom above another structure of this formula, one from the Materials Project in space group P-3m1."]}, "run_times": {"this_property": ["G₀W₀@HSE06 quasiparticle energies with their ground state, 2 runs (6 atoms, 312 bands, 100 eV screening cutoff): 17 s (16 k-points) and 75 s (72 k-points) on 4 vCPUs (Intel Xeon).", "G₀W₀@HSE06 quasiparticle energies with their ground state, 4 runs (6 atoms): from 7 s (16 k-points, 334 bands, 105 eV screening cutoff) to 31 s (16 k-points, 635 bands, 165 eV screening cutoff) on 16 vCPUs, summing to 72 s.", "r²SCAN+rVV10 single point with band energies (6 atoms, 243 k-points, bands at 18 k-points): 6 s on 4 vCPUs (Intel Xeon).", "Together these used 26 vCPU-minutes."]}}